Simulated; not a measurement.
{"formula": "AgBi2", "space_group": "C2/m", "property": "relaxed structure and formation energy", "method": {"name": "r²SCAN+rVV10", "program": "dft"}, "notes": ["The values with spin–orbit coupling rest on a further run, with no atom moved. All the others leave it out.", "The hull is built from a list of measured and predicted phases of these elements, in the same method. Most of those were relaxed by a learned potential and then loosely by DFT, which in a few left the potential's cell as it was.", "In our tests the cohesive energies of 22 transition metals missed by 0.4 eV per atom on average, and a compound carries its elements' errors in proportion.", "Without spin–orbit coupling, which lowers free atoms of Tl, Pb, Bi and Po, the cohesive energy is too high.", "The states at the Fermi level are averaged over about 0.1 eV.", "The formation energy is relative to fcc Ag and rhombohedral Bi.", "Our list of phases has no other structure of this formula, so none was compared."], "values": {"formation_energy_eV_per_atom": 0.132, "energy_above_hull_meV_per_atom": 132, "cohesive_energy_eV_per_atom": 2.62, "band_gap_eV": 0.0, "states_at_fermi_level_per_eV_per_atom": 0.41, "unenhanced_sommerfeld_coefficient_mJ_per_K2_per_mol_of_atoms": 0.96, "density_g_per_cm3": 10.71, "volume_Å3_per_atom": 27.18, "magnetic_order": "none", "formation_energy_with_spin_orbit_eV_per_atom": 0.139, "band_gap_with_spin_orbit_eV": 0.0, "states_at_fermi_level_with_spin_orbit_per_eV_per_atom": 0.4, "dimensions_of_bonding": 3, "is_polar": false, "nearest_neighbours_Å": {"Ag–Bi": 2.98}, "neighbours": {"Ag": "8 Bi (2 at 2.98, 4 at 3.15 and 2 at 3.43 Å) and 4 Ag at 3.35 Å [cuboctahedron]", "Bi": "4 Ag (1 at 2.98, 2 at 3.15 and 1 at 3.43 Å) and 5 Bi (1 at 3.30 and 4 at 3.35 Å)"}, "lowest_mixture_of_other_formulas": [{"formula": "Bi", "share_of_atoms": 0.667}, {"formula": "Ag", "share_of_atoms": 0.333}], "energy_above_that_mixture_meV_per_atom": 132}, "measured": ["Measured on AgBi2 (phase not stated): band gap 0 eV (a metal, no gap)."], "structure": {"cell": {"a": 4.819, "b": 4.653, "c": 7.5, "beta": 104.14}, "sites": [["Ag", "2a", 0, 0, 0], ["Bi", "4i", 0.4521, 0, 0.7102]], "relaxed_in": "r²SCAN+rVV10", "before_relaxation": {"source": "a calculated one from the Alexandria database", "space_group": "C2/m", "cell": {"a": 4.815, "b": 4.771, "c": 7.552, "beta": 103.48}, "sites": [["Ag", "2a", 0, 0, 0], ["Bi", "4i", 0.4407, 0, 0.7116]]}}, "notes_on_the_results": {"notes": ["DFT reaches this structure both by itself and after a learned potential has taken the relaxation's first steps. No distortion of lower symmetry was looked for, except any that an order of spins or orbitals brings, so the crystal may be unstable against one.", "No lower state came from starting with parallel spins."], "on_the_method": {"known_error": "On compounds with a large volume per atom in our tests, it missed measured formation enthalpies by 0.06 eV per atom and volumes by 1.7% on average. Its competing phases and elements may have used any of our builds. Put on one zero, their energies agreed within 0.13 meV per atom in nine of ten, but about one magnetic run in fifty ended in another state."}}, "run_times": {"relaxation_and_ground_state": ["The learned potential PET-MAD, first guess at the structure, which DFT may not use (3 atoms): 13 s on 4 vCPUs (AMD EPYC).", "r²SCAN+rVV10 single point, 5 runs (3 atoms): from 6 s (120 k-points, spin-polarised) to 12 s (384 k-points, spin-polarised, light settings) on 4 vCPUs (AMD EPYC), summing to 43 s.", "r²SCAN+rVV10 relaxation, 3 runs (3 atoms): from 6 s (484 k-points, 2 steps) to 30 s (2,800 k-points, 8 steps) on 16 vCPUs (AMD EPYC), summing to 46 s.", "r²SCAN+rVV10 relaxation (3 atoms, 192 k-points, 4 steps): 9 s on 4 vCPUs (AMD EPYC).", "r²SCAN+rVV10 single point with band energies (3 atoms, 576 k-points, bands at 703 k-points): 7 s on 16 vCPUs (AMD EPYC).", "r²SCAN+rVV10 single point with density of states (3 atoms, 1,734 k-points): 12 s on 16 vCPUs (AMD EPYC).", "r²SCAN+rVV10+SOC single point with density of states (3 atoms, 1,734 k-points): 29 s on 16 vCPUs (AMD EPYC).", "Together these used 29 vCPU-minutes."]}}